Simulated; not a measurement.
{"material": "amorphous Ba₀.₇Nb₀.₃O₁.₄₅ on 4H-SiC", "family": "amorphous insulators on GaN and silicon carbide", "design": {"channel": "4H-SiC", "host": "Ba", "guest": "Nb", "share": 0.3, "nitrogen": 0}, "what": "one cell of amorphous Ba₀.₇Nb₀.₃O₁.₄₅", "formula": "Ba28Nb12O58", "method": "Quenched from the melt with the learned potential PET-MAD, which also gave the vibrations, and relaxed with its cell in r²SCAN (our DFT code). The gap with vibrations is from one snapshot, so its difference from the gap at rest is noisy. A gap is at Γ. It passes over one filled level for every 20 anions, and up to as many empty ones that are spread over fewer than ten atoms. Our DFT code is version 0.2.0, and VASP is version 6.6.1, in our patched build r10. PET-MAD gives forces in two ways, as the gradient of its energy and by a quicker direct prediction, which needn't agree with it. This cell was quenched with the gradient, and the glasses in the method's own check against measurements with the direct forces. The optical permittivity is from r²SCAN in VASP.", "check_against_measurements": {"summary": "Barriers for holes were compared with 18 photoemission values from three groups, mostly of simple oxides on GaN. A change of insulator within one group's values was 0.63 eV off, against 1.03 eV for predicting no change, but among the metal oxides alone it was hardly better than predicting no change. Barriers for electrons failed the same check (1.6 eV off, no better than no change), and oxynitrides, the interface's own dipole and the other properties are unchecked.", "properties": {"barrier for holes": {"bar": "missed, with an error in a change of 0.63 eV, where 0.5 was allowed and predicting no change gives 1.03", "least_change_taken_as_resolved": "0.65 eV"}}, "failed": {"barrier for electrons": "an error in a change of 1.63 eV, against a bar of 0.50 and 1.60 for predicting no change"}}, "known_limit": "Against 12 measured cases on GaN and SiC, ten of this method's conduction edges were within about 0.8 eV, as often high as low. MgO's was about 3 eV too low, and that of an oxide of Al and Ti 1.5 eV too high. So a change in the barrier for electrons between insulators was no better than predicting none.", "caveats": ["By our own rule, a cell is partly crystallised if its cations' strongest Bragg peak is over half a perfect crystal's. Glassy ones have 0.15 to 0.4 of it, and some lie between.", "The hybrid's gaps of these glasses can miss those of real films by about 2 eV either way. Silica's is 9.9 eV against a measured 8.9 (Afanas'ev and Stesmans, 2000), and MgO's barriers on GaN are 2.3 eV for holes and 0.1 for electrons, against a measured 1.2 and 2.8 (Supardan and colleagues, 2019)."], "quench_ps": 13.8, "partly_crystallised": false, "density_g_cm3": 4.982, "optical_permittivity_zz": 3.388, "gap_ev": {"r2scan": 3.485, "hse06": 4.42, "dielectric_dependent_pbe0": 5.529, "dielectric_dependent_pbe0_with_vibrations": 5.469}, "cations": {"Ba": {"anions_around": 6.179, "median_bond_angstrom": 2.721}, "Nb": {"anions_around": 4.75, "median_bond_angstrom": 1.898}}, "largest_force_left_ev_angstrom": 0.222, "structure_from_learned_potential": {"lattice_angstrom": [[12.681, 0.0, 0.0], [0.0, 12.681, 0.0], [0.0, 0.0, 12.681]], "sites_fractional": [["O", 0.79, 0.256, 0.167], ["Ba", 0.6011, 0.3018, 0.0656], ["Ba", 0.2445, 0.8846, 0.3439], ["O", 0.7089, 0.858, 0.9321], ["Ba", 0.7593, 0.9876, 0.5817], ["Ba", 0.3993, 0.0097, 0.6095], ["O", 0.3293, 0.6811, 0.9961], ["O", 0.5668, 0.3272, 0.4391], ["Nb", 0.5217, 0.9666, 0.333], ["O", 0.5716, 0.7249, 0.7789], ["O", 0.6131, 0.4796, 0.1688], ["O", 0.2838, 0.6826, 0.4336], ["O", 0.1808, 0.2906, 0.4402], ["O", 0.3464, 0.8054, 0.6009], ["Nb", 0.693, 0.5753, 0.0792], ["Ba", 0.2249, 0.4908, 0.3574], ["O", 0.4715, 0.4104, 0.9354], ["O", 0.9585, 0.6112, 0.7822], ["O", 0.0856, 0.1886, 0.9812], ["Ba", 0.8805, 0.4603, 0.8872], ["Nb", 0.9606, 0.9597, 0.1938], ["Ba", 0.4845, 0.8082, 0.1054], ["O", 0.8323, 0.3633, 0.3459], ["O", 0.0038, 0.2232, 0.2241], ["O", 0.3245, 0.9374, 0.8721], ["Nb", 0.1155, 0.2391, 0.8445], ["O", 0.0901, 0.9986, 0.2483], ["O", 0.5644, 0.5462, 0.5196], ["O", 0.0199, 0.4404, 0.2816], ["Ba", 0.9554, 0.6124, 0.1864], ["O", 0.7971, 0.3345, 0.7073], ["Ba", 0.0518, 0.9738, 0.6665], ["O", 0.5808, 0.6464, 0.0204], ["Ba", 0.5894, 0.518, 0.822], ["O", 0.3293, 0.1359, 0.9883], ["O", 0.5111, 0.9834, 0.0041], ["O", 0.1575, 0.1061, 0.7964], ["Ba", 0.1231, 0.5051, 0.7421], ["Ba", 0.9301, 0.7176, 0.5889], ["O", 0.9196, 0.9185, 0.5199], ["Nb", 0.9138, 0.3358, 0.2166], ["Ba", 0.16, 0.0016, 0.9958], ["Ba", 0.9611, 0.4536, 0.472], ["O", 0.1069, 0.7825, 0.9758], ["Ba", 0.884, 0.1908, 0.9893], ["Nb", 0.2095, 0.7295, 0.0659], ["O", 0.8696, 0.1033, 0.7298], ["Ba", 0.1603, 0.3313, 0.1085], ["O", 0.1583, 0.0863, 0.5453], ["O", 0.5241, 0.3741, 0.6816], ["Ba", 0.7132, 0.1985, 0.355], ["Nb", 0.4132, 0.0454, 0.9146], ["O", 0.6208, 0.9041, 0.2296], ["O", 0.6899, 0.1708, 0.948], ["O", 0.265, 0.6297, 0.6959], ["O", 0.2597, 0.8464, 0.1367], ["Ba", 0.6982, 0.0081, 0.0755], ["Ba", 0.9088, 0.7617, 0.9084], ["O", 0.1888, 0.3584, 0.9012], ["Nb", 0.8879, 0.2314, 0.6578], ["O", 0.322, 0.3782, 0.2192], ["O", 0.8321, 0.6179, 0.0183], ["Nb", 0.5035, 0.4143, 0.5399], ["O", 0.3434, 0.2053, 0.5752], ["Ba", 0.4792, 0.7299, 0.4784], ["O", 0.8166, 0.1797, 0.5348], ["Ba", 0.3708, 0.3069, 0.8017], ["Ba", 0.3714, 0.7534, 0.8019], ["Nb", 0.1994, 0.2279, 0.5697], ["Ba", 0.6936, 0.5132, 0.3559], ["Ba", 0.3874, 0.234, 0.3546], ["Ba", 0.7793, 0.8085, 0.3357], ["O", 0.9797, 0.2824, 0.8071], ["O", 0.9417, 0.8162, 0.2104], ["O", 0.1243, 0.8057, 0.5821], ["O", 0.7027, 0.4578, 0.9755], ["Ba", 0.4124, 0.5077, 0.0905], ["O", 0.1849, 0.3045, 0.7001], ["O", 0.4378, 0.8401, 0.3026], ["Ba", 0.6487, 0.1796, 0.767], ["O", 0.7883, 0.8182, 0.7229], ["O", 0.7393, 0.6458, 0.2081], ["O", 0.8539, 0.0181, 0.2745], ["O", 0.3915, 0.0206, 0.4013], ["Ba", 0.0038, 0.1257, 0.4078], ["O", 0.943, 0.3969, 0.0825], ["O", 0.3672, 0.4265, 0.4977], ["O", 0.5487, 0.1055, 0.2774], ["O", 0.4563, 0.1205, 0.7945], ["Nb", 0.6627, 0.8395, 0.7954], ["O", 0.5971, 0.9285, 0.4549], ["O", 0.1145, 0.5869, 0.5476], ["Nb", 0.2212, 0.6978, 0.5691], ["O", 0.9408, 0.994, 0.0513], ["O", 0.1669, 0.6216, 0.1552], ["O", 0.6026, 0.9573, 0.732], ["O", 0.8495, 0.6261, 0.43], ["O", 0.0128, 0.2629, 0.5814]]}, "structure_after_r2scan": {"lattice_angstrom": [[13.104, 0.485, -0.222], [0.485, 12.875, -0.001], [-0.222, -0.001, 11.653]], "sites_fractional": [["O", 0.8567, 0.2002, 0.1757], ["Ba", 0.5616, 0.3234, 0.0384], ["Ba", 0.2713, 0.8996, 0.3643], ["O", 0.6784, 0.8506, 0.95], ["Ba", 0.7822, 0.9845, 0.5964], ["Ba", 0.39, 0.026, 0.6418], ["O", 0.2353, 0.6607, 0.9621], ["O", 0.5778, 0.3366, 0.4343], ["Nb", 0.5442, 0.9686, 0.3545], ["O", 0.5261, 0.7725, 0.7634], ["O", 0.6662, 0.4374, 0.1815], ["O", 0.2962, 0.6971, 0.4397], ["O", 0.1891, 0.2925, 0.4205], ["O", 0.3038, 0.8434, 0.6043], ["Nb", 0.6794, 0.5547, 0.0877], ["Ba", 0.2354, 0.4998, 0.3602], ["O", 0.425, 0.4404, 0.9223], ["O", 0.9563, 0.6095, 0.8005], ["O", 0.0818, 0.1717, 0.9268], ["Ba", 0.8548, 0.459, 0.8672], ["Nb", 0.9508, 0.9045, 0.1641], ["Ba", 0.512, 0.8038, 0.118], ["O", 0.8794, 0.3587, 0.3273], ["O", 0.064, 0.193, 0.2024], ["O", 0.3024, 0.9849, 0.8787], ["Nb", 0.1039, 0.2578, 0.8021], ["O", 0.077, 0.9334, 0.2375], ["O", 0.5723, 0.5575, 0.5306], ["O", 0.0615, 0.4096, 0.2514], ["Ba", 0.9525, 0.5766, 0.2052], ["O", 0.8244, 0.3664, 0.5861], ["Ba", 0.1138, 0.9608, 0.6727], ["O", 0.55, 0.6204, 0.0329], ["Ba", 0.5383, 0.5546, 0.815], ["O", 0.3168, 0.1338, 0.073], ["O", 0.4982, 0.9893, 0.0123], ["O", 0.1813, 0.1494, 0.7255], ["Ba", 0.1384, 0.5535, 0.7954], ["Ba", 0.9582, 0.7126, 0.5988], ["O", 0.9588, 0.9119, 0.5648], ["Nb", 0.9571, 0.3023, 0.2002], ["Ba", 0.1506, 0.0276, 0.0595], ["Ba", 0.012, 0.4235, 0.4817], ["O", 0.0654, 0.822, 0.0265], ["Ba", 0.8791, 0.1785, 0.9525], ["Nb", 0.1787, 0.7398, 0.0823], ["O", 0.8193, 0.1525, 0.7263], ["Ba", 0.1937, 0.3112, 0.105], ["O", 0.1819, 0.0704, 0.5019], ["O", 0.5381, 0.3771, 0.6883], ["Ba", 0.7224, 0.2324, 0.3225], ["Nb", 0.3903, 0.0729, 0.9539], ["O", 0.6289, 0.9035, 0.2341], ["O", 0.6778, 0.1859, 0.9581], ["O", 0.339, 0.6252, 0.6873], ["O", 0.2801, 0.8266, 0.1234], ["Ba", 0.6957, 0.0237, 0.0895], ["Ba", 0.8755, 0.7554, 0.9282], ["O", 0.1711, 0.3595, 0.8848], ["Nb", 0.8812, 0.235, 0.6157], ["O", 0.3423, 0.3905, 0.2146], ["O", 0.8083, 0.5914, 0.0331], ["Nb", 0.5181, 0.4272, 0.5386], ["O", 0.3346, 0.2086, 0.5791], ["Ba", 0.4867, 0.7451, 0.5203], ["O", 0.8263, 0.1541, 0.4936], ["Ba", 0.3452, 0.3474, 0.751], ["Ba", 0.3314, 0.7898, 0.8323], ["Nb", 0.1921, 0.2137, 0.5514], ["Ba", 0.7339, 0.5026, 0.3913], ["Ba", 0.4027, 0.2353, 0.3611], ["Ba", 0.7725, 0.7899, 0.3327], ["O", 0.9625, 0.2936, 0.7679], ["O", 0.9033, 0.7724, 0.1634], ["O", 0.1497, 0.7581, 0.7016], ["O", 0.6718, 0.4615, 0.9452], ["Ba", 0.3778, 0.5368, 0.0892], ["O", 0.1527, 0.3387, 0.6538], ["O", 0.4589, 0.8504, 0.3234], ["Ba", 0.6207, 0.1894, 0.7623], ["O", 0.7545, 0.8079, 0.7267], ["O", 0.6876, 0.6444, 0.2227], ["O", 0.8607, 0.9617, 0.2692], ["O", 0.4217, 0.0304, 0.4263], ["Ba", 0.9956, 0.0786, 0.3844], ["O", 0.9405, 0.3626, 0.0537], ["O", 0.3814, 0.4287, 0.5075], ["O", 0.5738, 0.1031, 0.295], ["O", 0.4327, 0.1682, 0.848], ["Nb", 0.6358, 0.8553, 0.7977], ["O", 0.6261, 0.9118, 0.4762], ["O", 0.1417, 0.5958, 0.5543], ["Nb", 0.2423, 0.6936, 0.5887], ["O", 0.9086, 0.9782, 0.0308], ["O", 0.1529, 0.6429, 0.1917], ["O", 0.6008, 0.9875, 0.7388], ["O", 0.8882, 0.6109, 0.4173], ["O", 0.0157, 0.2151, 0.5562]]}, "run_times": ["r²SCAN and HSE06 on the channel's crystal in our DFT code (8 atoms): 8 s on 16 vCPUs (Intel Xeon).", "melt and quench of the insulator on the channel with PET-MAD, 10 runs (263 atoms): 698 to 8,855 s each on 16 vCPUs (AMD EPYC, Intel Xeon).", "r²SCAN relaxation of the stack in our DFT code, 10 runs (359 atoms): 239 to 1,002 s each on 16 vCPUs (AMD EPYC, Intel Xeon).", "melt, quench and vibrations of the glass with PET-MAD, on its energy's gradient, 6 runs (98 atoms): 3,150 to 3,207 s each on 4 vCPUs (AMD EPYC).", "r²SCAN relaxation of the glass in our DFT code, 6 runs (98 atoms): 204 to 1,724 s each on 16 vCPUs (AMD EPYC, Intel Xeon).", "levels of the glass in our DFT code, once with HSE06 and twice with dielectric-dependent PBE0, 6 runs (98 atoms): 315 to 593 s each on 16 vCPUs (AMD EPYC)."]}